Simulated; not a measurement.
{"formula": "K3PS4", "space_group": "Pnma", "property": "spin–orbit splittings at the band edges", "method": {"name": "r²SCAN with spin–orbit coupling", "program": "dft", "known_error": "In our tests on 11 semiconductors with no atom heavier than tellurium, r²SCAN's split-off energies were typically 5% under the measured ones (in Carrier and Wei, arXiv:cond-mat/0403409), while its gaps are usually too narrow, and its spin splittings have had only one test against measurement (Sakano et al., arXiv:1205.3005)."}, "notes": ["The bands, and so the gap, were made self-consistent with spin–orbit coupling, with no atom moved.", "The crystal has an inversion, which with time reversal keeps every level twofold, so no band's spins are split.", "The remaining notes are on the crystal's structure and ground state.", "The gap in r²SCAN+rVV10 is typically 20 to 30% too narrow, by our tests."], "caution": "The crystal's structure or ground state is in some doubt; see the notes after the results.", "structure": {"cell": {"a": 8.944, "b": 10.445, "c": 9.019}, "sites": [["K", "4c", 0.1468, 0.25, 0.0866], ["K", "8d", 0.0478, 0.5422, 0.2969], ["P", "4c", 0.2206, 0.25, 0.5205], ["S", "4c", 0.0122, 0.25, 0.4231], ["S", "4c", 0.1995, 0.25, 0.7464], ["S", "8d", 0.1677, 0.5879, 0.9579]], "relaxed_in": "r²SCAN+rVV10", "starting_structure": "a measured one from the Crystallography Open Database"}, "values": {"r²SCAN_gap_without_the_coupling_eV": 3.4, "r²SCAN_gap_with_the_coupling_eV": 3.4, "valence_top_at": "Γ", "conduction_bottom_at": "Γ", "valence_spin_splitting_meV": 0, "valence_spin_splitting_coefficient_α_eV_Å": 0, "conduction_spin_splitting_meV": 0, "conduction_spin_splitting_coefficient_α_eV_Å": 0}, "ground_state": {"method": "r²SCAN+rVV10", "program": "dft", "energy_above_hull_meV_per_atom": 0, "magnetic_order": "none"}, "notes_on_the_results": {"notes": ["Without the coupling, the conduction edge at Γ has three levels within 264 meV. With it, the second pair of levels there lies 242 meV higher than the first, and the third 264 meV higher. The closest fit to one threefold level has a split-off energy of 3.0 meV. That doesn't count as a value, since unrelated levels can fit so small an energy by chance.", "Without the coupling, the valence edge isn't a threefold level that lies clear of the other bands, so it gets no split-off energy.", "The remaining notes are on the crystal's structure and ground state.", "Learned potentials relaxed some other structures of this formula and put them higher, and DFT didn't calculate them, so one may still be lower."]}, "run_times": {"this_property": ["r²SCAN single point (32 atoms, 3×3×3 k-mesh): 29 s on 4 vCPUs (AMD EPYC).", "r²SCAN single point (32 atoms, 54 k-points): 13 s on 16 vCPUs (AMD EPYC).", "r²SCAN single point with band energies, 2 runs (32 atoms, 3×3×3 k-mesh): 13 s (bands at 4 k-points) and 22 s (bands at 47 k-points) on 16 vCPUs (AMD EPYC).", "r²SCAN+SOC single point with band energies (32 atoms, 3×3×3 k-mesh, with a search for the band edges over many further k-points): 44 s on 16 vCPUs (AMD EPYC).", "Together these used 26 vCPU-minutes."]}}